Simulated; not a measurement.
{"formula": "Ti2Pd", "space_group": "I4/mmm", "property": "phonon-limited electrical resistivity", "method": {"name": "Harmonic phonons and their coupling to the electrons by linear response in r²SCAN, without spin–orbit coupling, and then the Boltzmann equation, whose result our own script scales to the converged plasma energy", "program": "dft", "known_error": "In our tests it gave 0.35 to 1.6 times the measured resistivities of 37 compounds, and typically 0.85 times."}, "notes": ["The mesh of phonons stands for a supercell 12 Å wide. The electrons' smearing of 0.4 eV, with which the phonons were calculated, can hide a weak charge-density wave. For the sums over the Fermi surface, the phonons and their coupling were interpolated onto a much denser mesh.", "The resistivity that is given without an axis is the inverse of the conductivity's mean over directions, the mean free path is a mean too, and the plasma energy a root mean square.", "In our tests on 20 superconductors, λ in r²SCAN was typically 1.5 times the value inferred from experiment."], "caution": "Some of these results are doubtful; see the notes after them.", "values": {"resistivity_300K_microohm_cm": 15, "resistivity_by_axis_300K_microohm_cm": {"a": 14, "c": 20}, "resistivity_rise_300K_percent_per_K": 0.37, "resistivity_77K_microohm_cm": 2.4, "resistivity_of_8nm_wire_along_best_of_three_axes_300K_microohm_cm": 26, "current_weighted_mean_free_path_300K_nm": 7.8, "drude_lifetime_300K_fs": 15, "electronic_thermal_conductivity_by_wiedemann_franz_300K_W_per_m_K": 47, "plasma_energy_eV": 4.6, "plasma_energy_by_axis_eV": {"a": 4.9, "c": 4.0}, "root_mean_square_fermi_speed_1e6_m_per_s": 0.48, "states_of_both_spins_at_fermi_level_per_eV_per_atom": 0.57, "electron_phonon_coupling_lambda": 0.3, "transport_electron_phonon_coupling": 0.29, "phonon_energy_below_which_half_of_the_transport_coupling_lies_meV": 13, "phonon_energy_below_which_half_of_the_resistivity_at_77K_lies_meV": 12}, "structure": {"cell": {"a": 3.102, "c": 9.933}, "sites": [["Ti", "4e", 0, 0, 0.3359], ["Pd", "2a", 0, 0, 0]], "relaxed_in": "r²SCAN", "starting_structure": "a measured one from the Crystallography Open Database"}, "ground_state": {"method": "r²SCAN", "program": "dft", "energy_above_hull_meV_per_atom": 0, "magnetic_order": "none"}, "notes_on_the_results": {"notes": ["In μΩ cm, the resistivity is 1207 times the transport coupling, λ_tr, over the square of the plasma energy in eV, times 0.95 for how fully 300 K excites the phonons, and times 0.98 for the rest: the current favours the states that scatter least, and the bands change within kT of the Fermi level. The rise with temperature and the value at 77 K are by Ziman's formula, which at 77 K lay 10 to 80% above the full Boltzmann equation in our tests.", "The wire is a square one along a, the best of three directions at right angles, whose walls scatter every electron diffusely. Wires in other directions may differ: in our two tests on cubic metals, they gave up to 7% more in NiAl, and about twice as much in ReO₃.", "The mean free path isn't scaled to the converged plasma energy, and its convergence with the mesh for the Fermi surface wasn't checked. With an eighth of the points on the mesh for the Fermi surface, the resistivity comes out within 1%, and the wire's differs by 1%. The full mesh's density of states is within 3% of the converged one. The phonons' own mesh wasn't refined. At q = (0.5, 0, 0.5) in the reciprocal axes of the cell that is given, where a distortion would double the primitive cell, the phonons are merely interpolated, so an instability there could be missed."]}, "run_times": {"this_property": ["r²SCAN single point (3 atoms, 243 k-points): 5 s on 4 vCPUs (AMD EPYC).", "r²SCAN relaxation (3 atoms, 800 k-points, 4 steps): 9 s on 4 vCPUs (AMD EPYC).", "r²SCAN relaxation (3 atoms, 4,608 k-points, 4 steps): 10 s on 16 vCPUs (AMD EPYC).", "r²SCAN DFPT electron–phonon coupling with its ground state, Boltzmann resistivity and Eliashberg equations (3 atoms, 864 k-points, 32-point q-mesh, 16,384-point fine k- and q-mesh): 30 min on 16 vCPUs (AMD EPYC).", "Together these used 8.1 vCPU-hours."]}}